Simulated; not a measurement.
{"formula": "ZrWMn", "space_group": "Imma", "property": "a calculation that gave no result", "of": {"calculation": "magnetocrystalline anisotropy", "settings": {"functional": "r2SCAN", "self-consistent": false}}, "method": {"name": "magnetocrystalline anisotropy, for the crystal as relaxed in r²SCAN", "program": "dft"}, "notes": ["The remaining notes are on the crystal's structure and ground state.", "r²SCAN can give a metal moments that are too large, or that the real one lacks, and can choose the wrong order."], "structure": {"cell": {"a": 5.188, "b": 5.291, "c": 7.388}, "sites": [["Zr", "4e", 0, 0.25, 0.6258], ["W", "4c", 0.25, 0.25, 0.25], ["Mn", "4a", 0, 0, 0]], "relaxed_in": "r²SCAN", "starting_structure": "a calculated one, made by putting other elements into a structure from the Materials Project or the Crystallography Open Database and relaxing it with the learned potential PET-OMat"}, "ground_state": {"method": "r²SCAN", "program": "dft", "energy_above_hull_meV_per_atom": 72, "magnetic_order": "antiferromagnetic"}, "notes_on_the_results": {"notes": ["The anisotropy is not settled, since the spins' response to spin–orbit coupling comes out unstable. An unstable response may be the method's fault, or the calculated collinear order may be no minimum."]}, "run_times": {"this_calculation": ["r²SCAN single point with force-theorem magnetic anisotropy, stopped by an error, 3 runs (12 atoms, 245 k-points, spin-polarised): 42 to 74 s each on 16 vCPUs (AMD EPYC), summing to 2.8 min."]}}